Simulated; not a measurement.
{"formula": "Ba3In3Ga", "space_group": "C2/m", "property": "orbital make-up of the electronic states", "method": {"name": "r²SCAN, with Löwdin's projections of the states", "program": "our DFT code", "known_error": "In our tests on 61 crystals, our DFT code and VASP agreed within 0.05 eV on a centre and 1 point on a share nine times in ten, but another choice of orbitals often changes a share by 10 to 60% of itself, and typically moves a centre by 0.1 eV, or by 0.3 for an early metal's d and 0.7 for a metal's p."}, "notes": ["Our DFT code projects the states on free atoms' orbitals, made orthogonal by Löwdin's method, and our own script averages over energy, so counts and shares are approximate.", "A shell's centre is the mean energy of the middle 80% of its filled states, over all its element's atoms, and its marks are the means around their 10% and 90% points. Its count includes its share of the bonds, so a formally empty shell has one too.", "Energies are from the Fermi level, and states are counted down to −17 eV. A shell may have gaps between its marks, so its centre is a mean and needn't be a level. Weight in a distant band can pull a mark far out, and the centre too.", "Densities of states are of both spins, and are converged to about 5%, except beside narrow peaks and in dips. Those at the Fermi level are averaged over about 0.1 eV, so beside a steep edge they take in its tail.", "The rest of the states lies in shells that aren't named, such as most elements' outer s, or in no orbital, as between the atoms. Most metals' empty p shells aren't projected on, so their neighbours' counts and shares take in part of that weight.", "The empty d shell of Ba is projected on for the shares, and not for the counts.", "The d shell of Ba is wide enough to take in part of the neighbours' states, so its weight at the Fermi level can be too high.", "These states are calculated without spin–orbit coupling, which would split Ba 5p and In 5p."], "values": {"filled_shells": {"Ba 5p": {"electrons_per_atom": 6.0, "centre_eV": -14.12, "lower_mark_eV": -14.5, "upper_mark_eV": -13.9}, "In 5s": {"electrons_per_atom": 1.4, "centre_eV": -5.03, "lower_mark_eV": -7.1, "upper_mark_eV": -2.6}, "In 5p": {"electrons_per_atom": 2.6, "centre_eV": -1.49, "lower_mark_eV": -6.6, "upper_mark_eV": -0.3}, "Ga 4s": {"electrons_per_atom": 1.2, "centre_eV": -6.03, "lower_mark_eV": -8.1, "upper_mark_eV": -2.8}, "Ga 4p": {"electrons_per_atom": 2.6, "centre_eV": -2.22, "lower_mark_eV": -6.7, "upper_mark_eV": -0.4}}, "states_at_the_fermi_level_per_eV_per_atom": 0.49, "mean_states_per_eV_per_atom_in_ranges_from_the_fermi_level": {"−1.5 to 0 eV": 0.75, "−0.3 to 0 eV": 0.61, "0 to 0.3 eV": 0.51, "0 to 1.5 eV": 0.67}, "shares_at_the_fermi_level_percent": {"In 5p": 45, "Ba 5d": 39, "Ga 4p": 8, "In 5s": 2, "the rest": 5}, "states_at_the_fermi_level_per_eV_per_atom_of_its_element": {"Ba 5d": 0.44, "In 5s": 0.026, "In 5p": 0.52, "Ga 4s": 0.012, "Ga 4p": 0.27}}, "structure": {"cell": {"a": 13.333, "b": 4.676, "c": 17.262, "beta": 108.93}, "sites": [["Ba", "4i", 0.0182, 0, 0.3942], ["Ba", "4i", 0.1115, 0, 0.9203], ["Ba", "4i", 0.2421, 0, 0.2394], ["In", "4i", 0.3188, 0, 0.4596], ["In", "4i", 0.3992, 0, 0.9211], ["In", "4i", 0.4675, 0, 0.7629], ["Ga", "4i", 0.2866, 0, 0.6157]], "relaxed_in": "r²SCAN", "starting_structure": "a calculated one from the Alexandria database"}, "ground_state": {"method": "r²SCAN", "program": "our DFT code", "energy_above_hull_meV_per_atom": 35, "magnetic_order": "none"}, "notes_on_the_results": {"notes": ["Within 1.5 eV of the Fermi level the density of states, per eV and atom and averaged over about 0.1 eV, is highest (0.98) at +1.00 eV. Within 1.5 eV of the Fermi level it is lowest (0.49) at the Fermi level."]}, "run_times": {"this_property": ["Our DFT code, r²SCAN single point with density of states, 2 runs (14 atoms, 8×8×8 k-mesh, 15×15×15 k-mesh for the density of states): 5.6 to 7.0 min each on 16 vCPUs (AMD EPYC).", "Of these, the runs added for the analysis of the shells (methods run: r²SCAN) used 90 vCPU-minutes.", "Of these, the runs added for the analysis of the Fermi level (methods run: r²SCAN) used 1.9 vCPU-hours.", "A calculation may also rest on runs that weren't added for it."]}}